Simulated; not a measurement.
{"formula": "Ce4Co2Sn5", "space_group": "C2/m", "property": "magnetic ground state among collinear orders", "method": {"name": "r²SCAN", "program": "dft", "known_error": "On compounds of Ce, Yb and the actinides in our tests, it told rightly whether a magnet has a net moment or is an antiferromagnet in 29 of 41, and gave moments to 30 of 43 that have no magnetic order."}, "notes": ["The moments are spins alone, and a site's is that within a sphere whose radius is about 0.4 of its atom's shortest bond.", "A label such as Ce1 counts that element's sites, in the structure's order.", "The values with spin–orbit coupling rest on a further run, with no atom moved and the spins started along c. All the others leave it out. A small change in Ce's spin doesn't show that the coupling matters little.", "r²SCAN leaves the 4f electron of trivalent Ce at the Fermi level, which can make an insulator a metal. A partly filled 4f shell has several states in r²SCAN, and a calculation can end in one that is up to 0.1 eV per atom above the lowest. r²SCAN puts the magnetic metals Cr, Fe and Co too low in energy beside many of their compounds, so one that has been made can seem unstable, most of all where that element is among its competing phases.", "r²SCAN can give a metal moments that are too large, or that the real one lacks, and can choose the wrong order.", "The moment on Ce is the spin alone, without the orbital moment, which opposes the spin and is usually larger."], "caution": "Some of these results are doubtful; see the notes after them.", "values": {"magnetic_order": "antiferromagnetic", "kind_of_order_is_decided_in_this_method": false, "net_moment_μB_per_formula_unit": 0.0, "site_moments_μB": {"Ce1": [0.99, -0.99], "Ce2": [1.0, -1.0], "Co": [1.44, -1.44]}, "with_spin_orbit": {"sizes_of_spin_moments_μB": {"Ce": 0.98, "Co": 1.43}}, "without_it_on_the_same_k_points": {"sizes_of_spin_moments_μB": {"Ce": 1.0, "Co": 1.43}}, "list_of_orders": [{"order": "Ce opposed to Co (spins opposed in none of the Co–Co pairs at 4.30 Å, none at 6.70 Å, none of the Ce1–Ce2 pairs at 3.87 Å and all of the Ce2–Co pairs at 3.18 Å)", "energy_meV_per_magnetic_atom": -13.9}, {"order": "spins opposed in none of the Co–Co pairs at 4.30 Å, all at 6.70 Å, none of the Ce1–Ce2 pairs at 3.87 Å and all of the Ce2–Co pairs at 3.18 Å", "energy_meV_per_magnetic_atom": -11.2}, {"order": "spins opposed in none of the Co–Co pairs at 4.30 Å, all at 6.70 Å, all of the Ce1–Ce2 pairs at 3.87 Å and none of the Ce2–Co pairs at 3.18 Å", "energy_meV_per_magnetic_atom": -10.5}, {"order": "spins opposed in all of the Co–Co pairs at 4.30 Å, all at 6.70 Å, none of the Ce1–Ce2 pairs at 3.87 Å and all of the Ce2–Co pairs at 3.18 Å", "energy_meV_per_magnetic_atom": -7.1}, {"order": "spins opposed in none of the Co–Co pairs at 4.30 Å, none at 6.70 Å, all of the Ce1–Ce2 pairs at 3.87 Å and none of the Ce2–Co pairs at 3.18 Å", "energy_meV_per_magnetic_atom": 0}, {"order": "the ground state's order (spins opposed in half of the Co–Co pairs at 4.30 Å, none at 6.70 Å, none of the Ce1–Ce2 pairs at 3.87 Å and half of the Ce2–Co pairs at 3.18 Å)", "energy_meV_per_magnetic_atom": 2.4}]}, "structure": {"cell": {"a": 14.241, "b": 4.553, "c": 11.079, "beta": 128.37}, "sites": [["Ce", "4i", 0.0666, 0, 0.7221], ["Ce", "4i", 0.3319, 0, 0.7178], ["Co", "4i", 0.231, 0, 0.1474], ["Sn", "2a", 0, 0, 0], ["Sn", "4i", 0.3482, 0, 0.0225], ["Sn", "4i", 0.3754, 0, 0.4499]], "relaxed_in": "r²SCAN", "starting_structure": "a calculated one from the Materials Project"}, "ground_state": {"method": "r²SCAN", "program": "dft", "energy_above_hull_meV_per_atom": 41}, "notes_on_the_results": {"notes": ["By their coarse meshes of k-points, the list's energies can be several meV off.", "The magnetic order is undecided, since the lowest states are too close to rank with confidence. One of them has a net moment of 3.0 μB per formula unit, and the values are for another. Co spins are opposed in half of the Co–Co pairs at 4.28 Å and in all at 4.55 Å. Ce spins are parallel out to 3.81 Å, and opposed in half of the Ce1–Ce2 pairs at 4.02 Å and in all of the Ce1–Ce1 pairs at 4.03 Å.", "This is the lowest state found from 46 collinear starts. The list's distances and energies, per Ce or Co atom, are from rougher runs with fewer k-points, on the structure relaxed from parallel spins. With the two compared states relaxed and with the full k-points, this state lies 1.0 meV per Ce or Co atom below the state that parallel spins led to. The order that is lowest in the list has no final run to set against this one, so the pattern of the opposed spins is in doubt. Some spins of a parallel start turned over by themselves, so there is no relaxed parallel state to compare with. The list leaves out further states, from −9.4 up.", "In its magnetic order, a distortion strains the crystal by up to 0.3% and shifts atoms by up to 0.01 Å, which is averaged out in the structure that is given."]}}